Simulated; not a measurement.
{"formula": "Rb2KScF6", "space_group": "Fm-3m", "property": "spin–orbit splittings at the band edges", "method": {"name": "r²SCAN with spin–orbit coupling", "program": "dft", "known_error": "In our tests on 11 semiconductors with no atom heavier than tellurium, r²SCAN's split-off energies were typically 5% under the measured ones (in Carrier and Wei, arXiv:cond-mat/0403409), while its gaps are usually too narrow, and its spin splittings have had only one test against measurement (Sakano et al., arXiv:1205.3005)."}, "notes": ["The bands, and so the gap, were made self-consistent with spin–orbit coupling, with no atom moved.", "The crystal has an inversion, which with time reversal keeps every level twofold, so no band's spins are split.", "The remaining notes are on the crystal's structure and ground state.", "A real form can lie above another if it is made at high pressure or temperature. DFT can also misrank two forms, as r²SCAN puts rutile above anatase, and hcp Co above bcc.", "The gap of a halide in r²SCAN is typically 25 to 35% too narrow, by our tests."], "structure": {"cell": {"a": 9.021}, "sites": [["Rb", "8c", 0.25, 0.25, 0.25], ["K", "4a", 0, 0, 0], ["Sc", "4b", 0.5, 0.5, 0.5], ["F", "24e", 0.2771, 0, 0]], "relaxed_in": "r²SCAN", "starting_structure": "a measured one from the Crystallography Open Database"}, "values": {"r²SCAN_gap_without_the_coupling_eV": 7.43, "r²SCAN_gap_with_the_coupling_eV": 7.43, "valence_top_at": "Γ", "conduction_bottom_at": "Γ", "valence_spin_splitting_meV": 0, "valence_spin_splitting_coefficient_α_eV_Å": 0, "conduction_spin_splitting_meV": 0, "conduction_spin_splitting_coefficient_α_eV_Å": 0}, "ground_state": {"method": "r²SCAN", "program": "dft", "energy_above_hull_meV_per_atom": 10, "magnetic_order": "none"}, "notes_on_the_results": {"notes": ["Without the coupling, the valence edge at Γ is a threefold level. With it, the second pair of levels there lies under 1 meV lower than the first, and the third 31 meV lower. The closest fit to one threefold level has a split-off energy of 31 meV. That doesn't count as a value, since without the coupling another level lies only 184 meV beyond it, and may be among those pairs.", "Without the coupling, the conduction edge isn't a threefold level that lies clear of the other bands, so it gets no split-off energy.", "The remaining notes are on the crystal's structure and ground state.", "The crystal lies 10 meV per atom above another structure of this formula, a measured one (COD 4030834) in space group P2_1/c."]}, "run_times": {"this_property": ["r²SCAN+SOC single point with band energies (10 atoms, 4×4×4 k-mesh, with a search for the band edges over many further k-points): 5 s on 16 vCPUs (AMD EPYC)."]}}